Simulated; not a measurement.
{"formula": "PtAuSe4", "space_group": "C2/m", "property": "Bader charges", "method": {"name": "r²SCAN+rVV10, with Bader's analysis of the density", "program": "our DFT code", "known_error": "In our tests on over 100 crystals, our DFT code's and VASP's mean charges of an element differed by 0.01 e in the median, and by about 0.3 e at most, in perchlorates, where our DFT code's match a calculation with all the electrons."}, "notes": ["A Bader charge is not an oxidation state: in a salt it's usually smaller, and in an alloy it also counts how the atoms share the space.", "Our own script averages the atoms' charges, and gives any maximum of the density on a bond between two like atoms of a non-metal or metalloid to those atoms.", "Electrons between the atoms, as in an electride, count as an atom's unless the density has a maximum there.", "The values leave out spin–orbit coupling."], "structure": {"cell": {"a": 11.764, "b": 3.79, "c": 6.665, "beta": 123.72}, "sites": [["Pt", "2a", 0, 0, 0], ["Au", "2d", 0, 0.5, 0.5], ["Se", "4i", 0.1488, 0, 0.837], ["Se", "4i", 0.3737, 0, 0.7094]], "relaxed_in": "r²SCAN+rVV10", "starting_structure": "a calculated one from the Alexandria database"}, "values": {"mean_charges_e": {"Pt": 0.15, "Au": 0.11, "Se": -0.06}, "mean_basin_volumes_Å3": {"Pt": 18.0, "Au": 20.0, "Se": 21.4}}, "ground_state": {"method": "r²SCAN+rVV10", "program": "our DFT code", "energy_above_hull_meV_per_atom": 47, "magnetic_order": "none"}, "run_times": {"this_property": ["Our DFT code, r²SCAN+rVV10 single point with Bader charges (6 atoms, 735 k-points): 12 s on 16 vCPUs (AMD EPYC)."]}}